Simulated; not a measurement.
{"formula": "SrSm2Al2O7", "space_group": "I4/mmm", "property": "electronic permittivity and Born charges", "method": {"name": "HSE06 perturbation theory, with the ions held, on the structure from r²SCAN", "program": "our DFT code", "known_error": "In our tests of HSE06 on 19 crystals without moments, the electronic permittivity was typically 2% from the measured one, and at worst 35% too low, but no tested crystal had 4f in the core."}, "notes": ["The indices and the reflectance, at normal incidence, hold well below the gap and above the vibrations, and the polarisability is by Clausius and Mossotti's relation. A single permittivity is a mean over directions, and the single index and the reflectance follow from the mean electronic permittivity. The principal indices are listed lowest first, and the birefringence is their spread.", "Tensors have x along a and y in the plane of a and b, and a Born tensor is that of the atom at its site's listed position, with a row for each direction of the field. An element's sites are numbered in the structure's order.", "The structure's stability wasn't tested in HSE06.", "The remaining notes are on the crystal's structure and ground state.", "Sm is calculated as trivalent, with its 4f electrons held in the core, so their moment and levels are left out. Its PAW file is pslibrary's, regenerated with an added f projector that was set by agreement with VASP.", "Sm's empty 4f level may really lie below the conduction band, and narrow the gap.", "The gap in r²SCAN is usually too narrow, unless a real 4f level lies inside it."], "structure": {"cell": {"a": 3.71, "c": 19.926}, "sites": [["Sr", "2a", 0, 0, 0], ["Sm", "4e", 0, 0, 0.1811], ["Al", "4e", 0, 0, 0.4065], ["O", "2b", 0, 0, 0.5], ["O", "4e", 0, 0, 0.2973], ["O", "8g", 0, 0.5, 0.103]], "relaxed_in": "r²SCAN", "starting_structure": "a calculated one from the Open Quantum Materials Database"}, "values": {"electronic_permittivity": 3.8, "refractive_index": 1.95, "principal_refractive_indices": [1.946, 1.946, 1.954], "birefringence": 0.008, "reflectance_below_the_gap": 0.104, "electronic_polarisability_Å3_per_formula_unit": 15.8, "electronic_permittivity_tensor": [[3.79, 0, 0], [0, 3.79, 0], [0, 0, 3.82]], "born_charges_e": [{"site": "Sr", "mean": 2.76, "tensor": [[2.62, 0, 0], [0, 2.62, 0], [0, 0, 3.04]]}, {"site": "Sm", "mean": 3.67, "tensor": [[3.71, 0, 0], [0, 3.71, 0], [0, 0, 3.59]]}, {"site": "Al", "mean": 3.03, "tensor": [[2.94, 0, 0], [0, 2.94, 0], [0, 0, 3.21]]}, {"site": "O1", "mean": -2.32, "tensor": [[-1.99, 0, 0], [0, -1.99, 0], [0, 0, -2.99]]}, {"site": "O2", "mean": -2.38, "tensor": [[-2.29, 0, 0], [0, -2.29, 0], [0, 0, -2.55]]}, {"site": "O3", "mean": -2.27, "tensor": [[-2.42, 0, 0], [0, -2.26, 0], [0, 0, -2.14]]}]}, "ground_state": {"method": "r²SCAN", "program": "our DFT code", "energy_above_hull_meV_per_atom": 0, "magnetic_order_without_4f_moments": "none"}, "run_times": {"this_property": ["Our DFT code, HSE06 single point (12 atoms, 25 k-points): 22 s on 16 vCPUs (Intel Xeon).", "Our DFT code, HSE06 DFPT permittivity and Born charges with their ground state (12 atoms, 25 k-points, 36-point k-mesh for the field's response in a reduced basis, 200-point k-mesh for the sum of the electric susceptibility, 4×4×4 k-mesh for the exact exchange in that response): 20 min on 32 vCPUs (Intel Xeon).", "Together these used 11 vCPU-hours."]}}